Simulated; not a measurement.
{"formula": "La2Cd2SbPO2", "space_group": "P4mm", "property": "effective masses", "method": {"name": "r²SCAN without spin–orbit coupling or phonons, as the bare bands' conductivity masses, averaged over each edge's carriers at 300 K", "program": "The DFT code and BoltzTraP2 26.3.1", "known_error": "In our tests against HSE06 with spin–orbit coupling, r²SCAN's mean masses were 8% off for the electrons of 12 semiconductors and 13% off for the holes of nine, which were mostly too light."}, "notes": ["A carrier's mass is the harmonic mean over directions.", "The distance to the next band is the least at one k-point, among the states within 0.1 eV of the edge.", "Spin–orbit coupling on its heavy atoms can change the masses markedly.", "The remaining notes are on the crystal's structure and ground state.", "The gap in r²SCAN is typically 20 to 30% too narrow, by our tests.", "With spin–orbit coupling a gap in r²SCAN is usually too narrow, so it needn't be nearer the real one than the gap without."], "structure": {"cell": {"a": 4.263, "c": 9.474}, "sites": [["La", "1a", 0, 0, 0], ["La", "1b", 0.5, 0.5, 0.2401], ["Cd", "2c", 0.5, 0, 0.6474], ["Sb", "1a", 0, 0, 0.4409], ["P", "1b", 0.5, 0.5, 0.8227], ["O", "2c", 0.5, 0, 0.1211]], "relaxed_in": "r²SCAN", "starting_structure": "a calculated one from the Open Quantum Materials Database"}, "values": {"electron_mass_mₑ": 0.42, "electron_masses_by_direction_mₑ": {"in the ab plane": 0.35, "along c": 0.71}, "electron_density_of_states_mass_mₑ": 0.57, "effective_density_of_conduction_states_at_300_K_per_cm3": 1.1e+19, "conduction_bottom_at": "Γ", "distance_to_the_next_conduction_band_eV": 0.0, "hole_mass_mₑ": 0.38, "hole_masses_by_direction_mₑ": {"in the ab plane": 0.27, "along c": 1.8}, "hole_density_of_states_mass_mₑ": 1.8, "effective_density_of_valence_states_at_300_K_per_cm3": 6e+19, "valence_top_at": "Γ", "distance_to_the_next_valence_band_eV": 0.0}, "ground_state": {"method": "r²SCAN", "program": "dft", "energy_above_hull_meV_per_atom": 14, "magnetic_order": "none"}, "notes_on_the_results": {"notes": ["Two bands meet at the valence top, to within 5 meV."]}, "run_times": {"this_property": ["r²SCAN single point with band energies, 2 runs (8 atoms, 64 k-points): 16 s (bands at 1 k-point) and 17 s (bands at 40 k-points) on 4 vCPUs (Intel Xeon).", "r²SCAN single point with band energies, 5 runs (8 atoms, 64 k-points): from 6 s (bands at 244 k-points) to 18 s (bands at 320 k-points) on 16 vCPUs, summing to 65 s.", "BoltzTraP2, band interpolation and Boltzmann transport (8 atoms, 6 bands, 695 irreducible k-points): 21 s on 4 vCPUs (AMD EPYC).", "Together these used 21 vCPU-minutes."]}}